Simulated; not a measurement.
{"formula": "ZnGa2Al", "space_group": "P4/mmm", "property": "optical response and colour of a metal", "method": {"name": "r²SCAN", "program": "dft", "known_error": "In our tests on 21 metals, its reflectance near 633 nm missed the measured one by 4 percentage points in the median, but by 19 to 28 in copper, TiN and AuAl₂, and in an earlier test by 38 in VN."}, "notes": ["The spectrum is that of independent particles, without local fields or spin–orbit coupling. The free electrons' damping isn't calculated, but taken as 0.1 eV. The transitions between bands are smeared by 0.1 eV, and their lifetimes, which would smooth peaks and dips, are left out.", "A reflectance is a flat surface's at normal incidence, and the colour is that of its mirror reflection in daylight. They and ε are means over polarisations. The film is free-standing and has that mean ε, and the sunlight is AM1.5G. The sphere is far smaller than the wavelength, and a value for a range is a mean over photon energy.", "The lowest plasmon is taken as the first energy at which ε₁ rises through zero with an ε₂ under 2, or under 5 if that zero is sharp. The strongest peak of energy loss can lie far higher. Over 8 eV ε₁ often grazes zero, so the plasmon can be many eV wide, and another zero could have counted. Its energy hasn't been tested against measurement."], "values": {"unscreened_plasma_energy_of_free_electrons_eV": 12.06, "least_unscreened_plasma_energy_over_polarisations_eV": 11.32, "polarisation_of_plasmon_and_onset": "none, as they are those of the mean ε", "lowest_plasmon_eV": 14.19, "interband_onset_eV": null, "reflectance_percent": {"450 nm": 92, "550 nm": 92, "633 nm": 90, "650 nm": 90}, "permittivity_at_633_nm": {"ε1": -60, "ε2": 30}, "interband_ε2": {"0.5 eV": 90, "0.75 eV": 48, "1 eV": 44, "1.25 eV": 63, "1.5 eV": 41, "2 eV": 25, "3 eV": 5.6, "5 eV": 1.0}, "plasmonic_quality_−ε1/ε2_at_633_nm": 2.0, "colour_CIELAB": {"L*": 97, "a*": -1, "b*": 0, "C*": 1}, "sunlight_absorbed_by_an_opaque_piece_percent": 9, "daylight_through_a_10_nm_film_percent": 7, "width_of_hyperbolic_range_eV": 0.0, "absorption_of_a_small_sphere_in_water_um2_per_um3": {"400 to 700 nm": 2.2, "700 to 1350 nm": 0.9}, "mean_interband_ε2_from_800_to_2500_nm": 54}, "structure": {"cell": {"a": 2.878, "c": 7.84}, "sites": [["Zn", "1a", 0, 0, 0], ["Ga", "2h", 0.5, 0.5, 0.2469], ["Al", "1b", 0, 0, 0.5]], "relaxed_in": "r²SCAN", "starting_structure": "a calculated one from the Alexandria database"}, "ground_state": {"method": "r²SCAN", "program": "dft", "energy_above_hull_meV_per_atom": 101, "magnetic_order": "none"}, "notes_on_the_results": {"notes": ["The free electrons' plasma energy is 12.06 eV (12.4 across c and 11.3 along c). With the transitions between bands, the lowest plasmon lies at 14.19 eV, where the mean ε₁ rises through zero and ε₂, with the free electrons' part, is 0.21.", "Up to 8 eV, the mean ε₂ of the transitions between bands has a local peak of 67 at 1.2 eV. It is already over 1 at 0.3 eV, the lowest energy that is looked at, so no onset is given. A clear window, in which it stays under 1 just above the plasmon, is looked for only where the plasmon lies under 5 eV.", "At 633 nm, depending on the polarisation, it reflects 93% across c and 84% along c, a contrast of 9 points.", "The absorption of a small sphere of it in water has no strong, clear peak between 0.5 and 5 eV, but rises to 20 μm² per μm³ by 5 eV. The sphere's plasmon needs ε₁ near −3.5 and a small ε₂."]}, "run_times": {"this_property": ["r²SCAN single point with independent-particle optics (4 atoms, 968 k-points, 484-point k-mesh for the optics, 44 bands, k·p interpolation between the k-points): 64 s on 4 vCPUs (AMD EPYC)."]}}